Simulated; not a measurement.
{"film": "amorphous As₂Se₃", "gas": "CO₂", "method": "Plane-wave PAW DFT in VASP 6.6.1, at Γ, in fixed periodic cells with one neutral molecule or atom of the gas. The learned potential PET-MAD-S 1.6, with D3, proposed the sites and paths, and chose the optimiser's steps. Any structure here was then relaxed on r²SCAN+rVV10's own forces, with a cutoff of 400 eV and VASP's standard PAW datasets for most non-metals. Those settings also gave the vibrations, and leave multiple bonds such as N₂'s about 1% too long. Energies are single points at those structures, with more accurate datasets and a cutoff of 600 eV, in r²SCAN+rVV10, rev-vdW-DF2, PBE0-D3(BJ) and r²SCAN. The last lacks long-range dispersion, and any of them may prefer another site or path than the first's. Spin is assumed to be absent. Energies have no zero-point or thermal term, unless they say so.", "cells": "The film is modelled by 6 periodic cells, with no surface, which were chosen from 10 for a low energy and a wide gap. First a learned NEP potential quenched them from the melt at a median of about 0.5 K/ps under 0.3 GPa, and the learned PET-MAD-S 1.6 annealed those. r²SCAN, in an earlier build of our DFT code, then aged each by keeping whichever of over 100 local disturbances lowered it, and r²SCAN+rVV10 relaxed it to zero stress. This case tried 5 of them, with their atoms relaxed again in VASP.", "check_against_measurements": "This case has no verdict of its own. r²SCAN+rVV10's medians, with zero-point energy, were compared with measurements by marks that were set beforehand. Plain, melt-quenched amorphous SiO₂ passes, against silica glass. For He, Ne, H₂, O₂, Ar and N₂ the barriers to diffusion are off by 0.11 eV (14%) on average, and the permeabilities, at 200 to 1,000 °C, by a factor of 5. With Kr too, the permeabilities' activation energies are off by 0.16 eV (19%). Ar's barriers are too high, and O₂'s and N₂'s too low. SiO₂ of ordinary density that was built by bond switching is too open: its permeabilities are about 30 times too high, and their activation energies just miss their mark of 25%. A looser set of four barriers to diffusion, whose real films may differ from these cells, is off by 44%, and misses its mark of 35%. He's in amorphous ZrSiO₄ is within 1%, and water's is too low by under 10% in SiO₂ and by about a quarter in porous SiCOH, but H₂'s in hydrogenated carbon is six times too high. Against membranes that probably have pores or defects, with no mark, the activation energies of He and H₂ in SiC:H are six to eight times too high, and in the most methylated SiCOH, He's is about 20% too high and CO₂'s a third of the measured one. So a deposited film may pass a gas far more easily than these cells do.", "known_errors": "These are of the barrier to permeation in r²SCAN+rVV10, with percentages of the values' mean size. A case's cells scatter by 0.42 eV (37%) on average, as a standard deviation, so a median of five is itself rough. In cells of 22 films, nearly all of light elements, eight k-points or single points in a second code (our DFT code) each moved it by under 0.01 eV (under 1%) on average. Relaxing at the final settings moved it by 0.02 eV (1%), mostly through one cell that fell by a fifth. In the learned potential, eight copies of the cell with one molecule lowered it by 0.04 eV (3%) on average, and by up to 0.12 eV, in the 20 that converged. A harder search from another seed gave the same value, to 0.03 eV, in 24 of 28 cells, a lower one in two, a higher one in one, and no path in one. ", "film_alone": {"atoms_in_a_cell": {"As": 42, "Se": 63}, "density_g_per_cm3": 4.41, "median_gap_at_Γ_eV": {"r²SCAN+rVV10": 1.4, "rev-vdW-DF2": 1.16, "PBE0-D3(BJ)": 2.58, "r²SCAN": 1.42}}, "definitions": "A cell's path is the lowest that was found on which the gas can go on without end, in any one direction, through the periodic film. A window is a narrow place between two voids, and a top is a maximum of the energy along a path. The barrier to permeation is the highest top's energy minus the free gas's, and is negative where the whole path lies below that. The barrier to diffusion is that top's energy minus the cell's lowest site's, for a gas that has come to equilibrium among the sites. The gas has to stay whole, with no new covalent bond, though it may bind to a metal's ion, and H₂O, NH₃, HF and H₂ to any cation. Nothing here includes pinholes, cracks, grain boundaries, pores wider than a cell or transport after a reaction, any of which can carry far more in a real film. The potential searched the windows, dropping any hop in which the gas reacts, and it alone shows that a path joins up. DFT converged those of its tops that could be the highest, and their rivals, and then relaxed to both sides of the highest. A ring is a loop of the film's bonds at that top. The gas is followed in straight lines from the top to the minima on both sides, and may cross the smallest ring well before or after the top, which counts only if that ring is still whole. A larger ring is also named if one was found around the gas at the top. A top's lowest vibration is taken for the one along the path, and is left out. The gas's vibrations are harmonic, with the film held. One whose force constant is negative or under 0.05 eV/Å² is listed as soft, and is raised to that wherever it's used. The film's strain energy is that of its atoms as they stand, with the gas taken away, minus the relaxed film's. Two of the film's atoms count as bonded up to 0.33 Å beyond their covalent radii's sum, but not a metal to a metal, Si or Ge, nor two cations that only share an edge. A bond is listed as broken or made only if their distance also changes by more than 0.5 Å.", "cells_with_a_value": 5, "doubts": ["Some of these results are doubtful; see the notes after them."], "median_barrier_to_permeation_eV": {"r²SCAN+rVV10": 0.9, "rev-vdW-DF2": 0.78, "PBE0-D3(BJ)": 0.82, "r²SCAN": 1.25}, "methods_with_dispersion_agree_on_that": {"on_the_sign": true, "spread_eV": 0.12, "as_a_percent_of_r²SCAN+rVV10's": 13}, "median_barrier_to_diffusion_eV": {"r²SCAN+rVV10": 1.14, "rev-vdW-DF2": 0.95, "PBE0-D3(BJ)": 1.03, "r²SCAN": 1.15}, "r²SCAN+rVV10's_medians_with_the_gas's_zero-point_energy_eV": {"permeation": 0.92, "diffusion": 1.13}, "rough_permeability": {"about": "By transition-state theory at each cell's highest top alone: (kT/h) × (q_top/q_gas) × exp(−E/kT) × L²/(3V) ÷ RT. E is the barrier to permeation with no zero-point energy, L the path's repeat and V the cell's volume. q_top is the partition function of the gas's vibrations there, less the lowest, and q_gas the free ideal gas's in a unit volume, both from the bottoms of their wells. Every method takes r²SCAN+rVV10's vibrations. For a dilute gas, the flux through a film is this times the difference in pressure, divided by the thickness. It leaves out other paths and tops, tunnelling, the film's own motion and any change in the film on heating. It's therefore uncertain by a power of ten at best, and by many where the barrier is high, the film is cold or the cells differ.", "median_log10_of_mol_per_m_s_Pa": {"25 °C": {"r²SCAN+rVV10": -31.3, "rev-vdW-DF2": -29.3, "PBE0-D3(BJ)": -30.0, "r²SCAN": -37.2}, "200 °C": {"r²SCAN+rVV10": -25.5, "rev-vdW-DF2": -24.2, "PBE0-D3(BJ)": -24.6, "r²SCAN": -29.2}, "400 °C": {"r²SCAN+rVV10": -22.4, "rev-vdW-DF2": -21.5, "PBE0-D3(BJ)": -21.8, "r²SCAN": -25.0}}, "r²SCAN+rVV10's_in_each_cell": {"25 °C": [-32.0, -31.5, -31.3, -29.3, -21.6], "200 °C": [-26.0, -25.5, -25.5, -24.3, -19.1], "400 °C": [-22.8, -22.4, -22.4, -21.6, -17.7]}}, "by_cell": {"cell 1": {"search": "The potential tried 93 windows and relaxed 101 hops among 117 sites, in 73,526 force calls. The path repeats after 14.0 Å. DFT was run at 5 of its 9 tops, and at 11 of rival paths.", "highest_top": {"energy_above_the_free_gas_eV": {"r²SCAN+rVV10": 0.93, "rev-vdW-DF2": 0.85, "PBE0-D3(BJ)": 0.82, "r²SCAN": 1.29}, "r²SCAN+rVV10": {"zero-point_energy_above_the_free_gas's_eV": 0.02, "gas's_wavenumbers_per_cm": [110, 120, 180, 190, 510, 590, 1340, 2380], "gas's_bonds_Å": [1.168, 1.172], "nearest_contacts_Å": "C···As 2.92, O···As 2.93, C···Se 3.00, O···Se 3.10, C···Se 3.23, O···Se 3.25", "gas's_Bader_charge": -0.11, "from_its_centre_to_the_untouched_film's_nearest_atom_Å": 2.23, "film's_largest_move_Å": "Se 1.54", "film's_strain_energy_eV": 0.93, "film's_bonds_changed": "none", "gas's_atoms_from_its_centre_Å": "C -0.01 0.02 -0.01; O -0.64 -0.13 0.97; O 0.65 0.12 -0.97", "film's_atoms_within_4_Å_of_that_centre": "As 2.15 0.57 1.87; Se -2.38 1.52 -1.09; Se 1.29 2.74 1.13; As 0.44 -2.28 -2.64; As -0.43 -3.40 1.20; As -2.72 -0.50 -2.48; Se -0.75 -0.50 -3.84"}}, "barrier_to_diffusion_eV": {"r²SCAN+rVV10": 1.14, "rev-vdW-DF2": 0.95, "PBE0-D3(BJ)": 1.03, "r²SCAN": 1.15}, "the_step_across_that_top_in_r²SCAN+rVV10": {"gas's_move_Å": 3.2, "film's_largest_move_Å": 0.9, "smallest_ring_found_that_the_gas_passes_through": "our search found none, but can miss a large one", "top_above_the_minima_on_its_two_sides,_at_the_relaxations'_settings_eV": [0.29, 0.25]}}, "cell 2": {"search": "The potential tried 72 windows and relaxed 92 hops among 100 sites, in 71,290 force calls. The path repeats after 14.6 Å. DFT was run at 6 of its 23 tops, and at 5 of rival paths.", "highest_top": {"energy_above_the_free_gas_eV": {"r²SCAN+rVV10": 0.92, "rev-vdW-DF2": 0.84, "PBE0-D3(BJ)": 0.83, "r²SCAN": 1.28}, "r²SCAN+rVV10": {"it_is": "the highest of a few structures that were relaxed across the path, as no saddle converged near the proposed one", "zero-point_energy_above_the_free_gas's_eV": 0.01, "gas's_wavenumbers_per_cm": [70, 120, 170, 200, 470, 600, 1330, 2360], "gas's_bonds_Å": [1.171, 1.171], "nearest_contacts_Å": "C···Se 2.87, C···As 2.90, O···Se 3.16, O···Se 3.24, O···As 3.24, O···As 3.27", "gas's_Bader_charge": -0.11, "from_its_centre_to_the_untouched_film's_nearest_atom_Å": 1.46, "film's_largest_move_Å": "Se 1.46", "film's_strain_energy_eV": 0.95, "film's_bonds_changed": "none", "gas's_atoms_from_its_centre_Å": "C 0.01 -0.03 0.01; O 1.05 0.51 0.12; O -1.06 -0.49 -0.13", "film's_atoms_within_4_Å_of_that_centre": "As -1.29 2.56 -0.06; Se 0.67 -2.59 1.14; Se -1.21 1.95 -2.41; As 1.94 -0.15 -2.95; As -0.89 -2.06 -3.06; As 1.67 -3.40 -0.94; Se 1.21 0.62 3.74"}}, "barrier_to_diffusion_eV": {"r²SCAN+rVV10": 1.21, "rev-vdW-DF2": 1.03, "PBE0-D3(BJ)": 1.11, "r²SCAN": 1.23}, "the_step_across_that_top_in_r²SCAN+rVV10": {"gas's_move_Å": 1.8, "film's_largest_move_Å": 0.8, "smallest_ring_found_that_the_gas_passes_through": "our search found none, but can miss a large one", "top_above_the_minima_on_its_two_sides,_at_the_relaxations'_settings_eV": [0.12, 0.25]}}, "cell 3": {"search": "The potential tried 87 windows and relaxed 80 hops among 86 sites, in 63,526 force calls. The path repeats after 14.6 Å. DFT was run at 4 of its 17 tops, and at 8 of rival paths.", "highest_top": {"energy_above_the_free_gas_eV": {"r²SCAN+rVV10": 0.9, "rev-vdW-DF2": 0.78, "PBE0-D3(BJ)": 0.86, "r²SCAN": 1.25}, "r²SCAN+rVV10": {"it_is": "a converged saddle", "zero-point_energy_above_the_free_gas's_eV": 0.02, "gas's_wavenumbers_per_cm": [70, 140, 180, 180, 550, 580, 1340, 2380], "gas's_bonds_Å": [1.168, 1.171], "nearest_contacts_Å": "O···As 2.84, O···Se 2.91, C···As 3.14, C···Se 3.18, C···Se 3.18, O···Se 3.21", "gas's_Bader_charge": -0.1, "from_its_centre_to_the_untouched_film's_nearest_atom_Å": 1.16, "film's_largest_move_Å": "Se 2.38", "film's_strain_energy_eV": 0.93, "film's_bonds_changed": "none", "gas's_atoms_from_its_centre_Å": "C -0.01 0.00 0.00; O -0.43 1.00 0.42; O 0.44 -1.00 -0.42", "film's_atoms_within_4_Å_of_that_centre": "As 2.25 0.07 2.18; Se 2.30 1.31 -1.74; Se -1.06 1.36 -2.68; Se -2.59 -1.41 1.33; As -1.70 -2.86 -0.44; Se 0.22 0.33 3.49; As -1.00 -1.75 3.19; Se 0.40 3.77 0.05; As 0.71 3.06 -2.25"}}, "barrier_to_diffusion_eV": {"r²SCAN+rVV10": 0.98, "rev-vdW-DF2": 0.75, "PBE0-D3(BJ)": 0.95, "r²SCAN": 0.98}, "the_step_across_that_top_in_r²SCAN+rVV10": {"gas's_move_Å": 4.1, "film's_largest_move_Å": 2.3, "smallest_ring_found_that_the_gas_passes_through": "our search found none, but can miss a large one", "top_above_the_minima_on_its_two_sides,_at_the_relaxations'_settings_eV": [0.7, 0.36]}}, "cell 4": {"search": "The potential tried 70 windows and relaxed 105 hops among 115 sites, in 73,946 force calls. The path repeats after 14.6 Å. DFT was run at 2 of its 14 tops, and at 9 of rival paths. It found a dip beside the highest, and so searched on beyond that.", "highest_top": {"energy_above_the_free_gas_eV": {"r²SCAN+rVV10": 0.77, "rev-vdW-DF2": 0.73, "PBE0-D3(BJ)": 0.79, "r²SCAN": 1.13}, "r²SCAN+rVV10": {"it_is": "a converged saddle", "zero-point_energy_above_the_free_gas's_eV": 0.02, "gas's_wavenumbers_per_cm": [130, 160, 160, 190, 510, 550, 1330, 2370], "gas's_bonds_Å": [1.168, 1.171], "nearest_contacts_Å": "O···As 2.80, O···As 2.83, O···As 2.95, C···As 2.95, O···Se 3.00, C···As 3.07", "gas's_Bader_charge": -0.11, "from_its_centre_to_the_untouched_film's_nearest_atom_Å": 2.72, "film's_largest_move_Å": "Se 0.99", "film's_strain_energy_eV": 0.54, "film's_bonds_changed": "none", "gas's_atoms_from_its_centre_Å": "C 0.01 0.01 0.00; O -0.55 0.83 -0.62; O 0.54 -0.84 0.62", "film's_atoms_within_4_Å_of_that_centre": "As 2.43 1.69 0.01; As -0.26 2.06 2.27; As 1.34 -2.21 -1.86; As -1.16 -1.31 2.83; Se -0.55 -1.26 -3.10; Se -3.44 0.06 -0.50; As 0.14 2.37 -2.86; Se 2.83 -0.52 -2.76"}}, "barrier_to_diffusion_eV": {"r²SCAN+rVV10": 1.22, "rev-vdW-DF2": 1.11, "PBE0-D3(BJ)": 1.22, "r²SCAN": 1.26}, "the_step_across_that_top_in_r²SCAN+rVV10": {"gas's_move_Å": 7.1, "film's_largest_move_Å": 1.3, "smallest_ring_found_that_the_gas_passes_through": "As₉Se₈", "top_above_the_minima_on_its_two_sides,_at_the_relaxations'_settings_eV": [0.07, 1.23]}}, "cell 5": {"search": "The potential tried 74 windows and relaxed 101 hops among 93 sites, in 59,305 force calls. The path repeats after 20.3 Å. DFT was run at 3 of its 11 tops, and at 2 of rival paths.", "highest_top": {"energy_above_the_free_gas_eV": {"r²SCAN+rVV10": 0.36, "rev-vdW-DF2": 0.3, "PBE0-D3(BJ)": 0.2, "r²SCAN": 0.7}, "r²SCAN+rVV10": {"it_is": "a converged saddle", "zero-point_energy_above_the_free_gas's_eV": 0.02, "gas's_wavenumbers_per_cm": [70, 90, 120, 170, 580, 600, 1340, 2390], "gas's_bonds_Å": [1.168, 1.172], "nearest_contacts_Å": "O···Se 3.04, C···Se 3.13, O···As 3.18, C···Se 3.20, O···As 3.36, O···Se 3.52", "gas's_Bader_charge": -0.08, "from_its_centre_to_the_untouched_film's_nearest_atom_Å": 1.62, "film's_largest_move_Å": "Se 2.43", "film's_strain_energy_eV": 0.55, "film's_bonds_changed": "none", "gas's_atoms_from_its_centre_Å": "C 0.00 0.00 0.00; O -0.85 -0.63 -0.50; O 0.85 0.63 0.50", "film's_atoms_within_4_Å_of_that_centre": "Se 1.20 0.26 -2.89; Se -1.81 2.62 0.41; As 1.55 -2.61 -1.10; Se -3.03 -0.61 1.62; Se -0.87 0.75 3.57; Se 3.57 -1.41 -0.51"}}, "barrier_to_diffusion_eV": {"r²SCAN+rVV10": 0.77, "rev-vdW-DF2": 0.66, "PBE0-D3(BJ)": 0.6, "r²SCAN": 0.79}, "the_step_across_that_top_in_r²SCAN+rVV10": {"gas's_move_Å": 4.1, "film's_largest_move_Å": 0.7, "smallest_ring_found_that_the_gas_passes_through": "our search found none, but can miss a large one", "top_above_the_minima_on_its_two_sides,_at_the_relaxations'_settings_eV": [0.36, 0.15]}}}, "notes_on_the_results": {"doubts": ["The search in cell 1 stopped at its limit, so a lower path is more likely to have been missed there.", "The search in cell 2 stopped at its limit, so a lower path is more likely to have been missed there.", "The search in cell 4 stopped at its limit, so a lower path is more likely to have been missed there."]}, "run_times": ["r²SCAN+rVV10 relaxation and vibrations of the free gas, in VASP (3 atoms): 608 s on 16 vCPUs (Intel Xeon).", "single points in r²SCAN+rVV10, then rev-vdW-DF2, then r²SCAN, then PBE0-D3(BJ), in VASP, 16 runs (3 to 108 atoms): 222 to 11,484 s each on 16 vCPUs (AMD EPYC, Intel Xeon).", "r²SCAN+rVV10 relaxation of the film alone, in VASP, 13 runs (105 atoms): 511 to 2,132 s each on 16 vCPUs (AMD EPYC, Intel Xeon).", "the search for sites and paths with the learned potential PET-MAD-S 1.6, 5 runs (108 atoms): 6,189 to 9,098 s each on 16 vCPUs (AMD EPYC, Intel Xeon).", "r²SCAN+rVV10 relaxation of the gas at a site, in VASP, 19 runs (108 atoms): 533 to 2,040 s each on 16 vCPUs (AMD EPYC, Intel Xeon).", "r²SCAN+rVV10 search for the saddle at a top, in VASP, 56 runs (108 atoms): 917 to 9,194 s each on 16 vCPUs (AMD EPYC, Intel Xeon).", "r²SCAN+rVV10 relaxations from both sides of the highest top, in VASP, 5 runs (108 atoms): 3,680 to 10,883 s each on 16 vCPUs (AMD EPYC, Intel Xeon).", "single points in r²SCAN+rVV10, in VASP, 10 runs (105 atoms): 561 to 1,576 s each on 16 vCPUs (AMD EPYC, Intel Xeon).", "r²SCAN+rVV10 vibrations of the gas in the held film, in VASP, 10 runs (108 atoms): 2,442 to 10,015 s each on 16 vCPUs (AMD EPYC, Intel Xeon)."]}